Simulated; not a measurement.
{"formula": "CaAu2In3", "space_group": "Pmc2_1", "property": "Bader charges", "method": {"name": "r²SCAN, with Bader's analysis of the density", "program": "our DFT code", "known_error": "In our tests on over 100 crystals, our DFT code's and VASP's mean charges of an element differed by 0.01 e in the median, and by about 0.3 e at most, in perchlorates, where our DFT code's match a calculation with all the electrons."}, "notes": ["Sites are numbered by element in the order of the structure's list, and are given only where an element's atoms differ by 0.05 e or more.", "A Bader charge is not an oxidation state: in a salt it's usually smaller, and in an alloy it also counts how the atoms share the space.", "Our own script averages the atoms' charges, and gives any maximum of the density on a bond between two like atoms of a non-metal or metalloid to those atoms.", "Electrons between the atoms, as in an electride, count as an atom's unless the density has a maximum there.", "The values leave out spin–orbit coupling."], "structure": {"cell": {"a": 4.345, "b": 8.368, "c": 7.605}, "sites": [["Ca", "2a", 0, 0.0855, 0], ["Au", "2a", 0, 0.388, 0.2296], ["Au", "2b", 0.5, 0.1228, 0.7113], ["In", "2a", 0, 0.3098, 0.6004], ["In", "2b", 0.5, 0.1922, 0.3307], ["In", "2b", 0.5, 0.4102, 0.9403]], "relaxed_in": "r²SCAN", "starting_structure": "a calculated one from the Alexandria database"}, "values": {"mean_charges_e": {"Ca": 1.42, "Au": -1.21, "In": 0.34}, "charges_of_unlike_sites_e": {"Au1": -1.1, "Au2": -1.32, "In1": 0.39, "In2": 0.25, "In3": 0.36}, "mean_basin_volumes_Å3": {"Ca": 14.2, "Au": 28.3, "In": 22.5}}, "ground_state": {"method": "r²SCAN", "program": "our DFT code", "energy_above_hull_meV_per_atom": 32, "magnetic_order": "none"}, "run_times": {"this_property": ["Our DFT code, r²SCAN single point with Bader charges (12 atoms, 320 k-points): 25 s on 16 vCPUs (AMD EPYC)."]}}